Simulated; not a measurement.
{"formula": "Zr6CCl14", "space_group": "Cmce", "property": "band gap under pressure", "method": {"name": "r²SCAN, from cells of slightly less and more volume with the shape and atoms relaxed, at 0 K", "program": "dft", "known_error": "In our tests of r²SCAN on nine mostly stiff crystals without moments, the gap's dE/d ln V was on average 1.0 eV from the measured one and its dE/dP 7 meV per GPa, though a soft crystal's error per GPa can be many times that."}, "notes": ["The remaining notes are on the crystal's structure and ground state.", "The gap of a halide in r²SCAN is typically 25 to 35% too narrow, by our tests."], "caution": "Some of these results are doubtful; see the notes after them.", "structure": {"cell": {"a": 14.171, "b": 12.741, "c": 11.577}, "sites": [["Zr", "8f", 0, 0.1466, 0.106], ["Zr", "16g", 0.1157, 0.0696, 0.8829], ["C", "4a", 0, 0, 0], ["Cl", "8d", 0.2504, 0, 0], ["Cl", "8e", 0.25, 0.3493, 0.25], ["Cl", "8f", 0, 0.1579, 0.7376], ["Cl", "16g", 0.1237, 0.0883, 0.2486], ["Cl", "16g", 0.1243, 0.242, 0.991]], "relaxed_in": "r²SCAN", "starting_structure": "a measured one from the Crystallography Open Database"}, "values": {"gap_slope_with_pressure_meV_per_GPa": -12.1, "gap_slope_with_log_volume_eV": 0.29, "least_direct_gap_slope_with_log_volume_eV": 0.09, "hydrostatic_bulk_modulus_GPa": 24.0}, "ground_state": {"method": "r²SCAN", "program": "dft", "energy_above_hull_meV_per_atom": 0, "band_gap_eV": 1.46, "magnetic_order": "none"}, "notes_on_the_results": {"notes": ["With 2% less and more volume (steps of 0.02 in ln V), and the shape and atoms relaxed, the pressure changes by +0.52 and −0.44 GPa, which is a bulk modulus of 24.0 GPa. Each 1% of volume changes a by 0.29%, b by 0.47% and c by 0.24%.", "The r²SCAN gap changes by −6 meV when squeezed and by +6 meV when stretched, so dE/d ln V is 0.29 eV and dE/dP is −12.1 meV per GPa.", "The least direct gap changes by −2 meV when squeezed and by +2 meV when stretched, so its dE/d ln V is 0.09 eV and its dE/dP is −3.6 meV per GPa.", "A slope of under 1 eV in the volume is within the method's error, so even its sign is unsure."]}, "run_times": {"this_property": ["r²SCAN relaxation in a fixed cell, 8 runs (42 atoms, 36 k-points): from 21 s (1 step) to 68 s (6 steps) on 16 vCPUs (Intel Xeon), summing to 6.0 min.", "r²SCAN single point with band energies, 3 runs (42 atoms, 8 k-points, bands at 43 k-points): 23 to 46 s each on 16 vCPUs, summing to 97 s.", "Together these used 2.0 vCPU-hours."]}}